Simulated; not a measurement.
{"formula": "TlYP2Se6", "space_group": "P2_1", "property": "effective masses", "method": {"name": "r²SCAN+rVV10 without spin–orbit coupling or phonons, as the bare bands' conductivity masses, averaged over each edge's carriers at 300 K", "program": "The DFT code and BoltzTraP2 26.3.1", "known_error": "In our tests against HSE06 with spin–orbit coupling, r²SCAN's mean masses were 8% off for the electrons of 12 semiconductors and 13% off for the holes of nine, which were mostly too light."}, "notes": ["A carrier's mass is the harmonic mean over directions.", "The distance to the next band is the least at one k-point, among the states within 0.1 eV of the edge.", "Spin–orbit coupling on its heavy atoms can change the masses markedly.", "Coordinates of k are in the reciprocal axes of the conventional cell.", "The remaining notes are on the crystal's structure and ground state.", "The gap in r²SCAN+rVV10 is typically 20 to 30% too narrow, by our tests."], "structure": {"cell": {"a": 6.766, "b": 7.538, "c": 10.162, "beta": 90.85}, "sites": [["Tl", "2a", 0.1825, 0, 0.4913], ["Y", "2a", 0.2856, 0.7774, 0.9981], ["P", "2a", 0.1868, 0.2864, 0.8225], ["P", "2a", 0.3127, 0.5063, 0.7013], ["Se", "2a", 0.0912, 0.6911, 0.2602], ["Se", "2a", 0.0998, 0.7179, 0.7297], ["Se", "2a", 0.1285, 0.4113, 0.0163], ["Se", "2a", 0.3519, 0.411, 0.5057], ["Se", "2a", 0.4252, 0.0858, 0.8279], ["Se", "2a", 0.4269, 0.0874, 0.1749]], "relaxed_in": "r²SCAN+rVV10", "starting_structure": "a calculated one from the Materials Project"}, "values": {"electron_mass_mₑ": 1.5, "electron_masses_by_direction_mₑ": {"at 21° from a": 1.0, "along b": 1.6, "at 12° from [101]": 2.2}, "electron_density_of_states_mass_mₑ": 1.5, "effective_density_of_conduction_states_at_300_K_per_cm3": 4.7e+19, "conduction_bottom_at": "Γ", "distance_to_the_next_conduction_band_eV": 0.33, "hole_mass_mₑ": 1.1, "hole_masses_by_direction_mₑ": {"along a": 0.62, "along b": 1.4, "along c": 2.7}, "hole_density_of_states_mass_mₑ": 1.2, "effective_density_of_valence_states_at_300_K_per_cm3": 3.5e+19, "valence_top_at": "zone-boundary point k = (0.5, 0, −0.5)", "distance_to_the_next_valence_band_eV": 0.09}, "ground_state": {"method": "r²SCAN+rVV10", "program": "dft", "energy_above_hull_meV_per_atom": 0, "magnetic_order": "none"}, "run_times": {"this_property": ["r²SCAN+rVV10 single point with band energies, 5 runs (20 atoms, 24 k-points): from 28 s (bands at 33 k-points) to 1.8 min (bands at 320 k-points) on 16 vCPUs (AMD EPYC), summing to 6.7 min.", "BoltzTraP2, band interpolation and Boltzmann transport (20 atoms, 4 bands, 484 irreducible k-points): 4 s on 4 vCPUs (Intel Xeon).", "Together these used 1.8 vCPU-hours."]}}